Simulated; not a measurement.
{"formula": "ZrTiGe2Sb2", "space_group": "P4mm", "property": "optical response and colour of a metal", "method": {"name": "r²SCAN", "program": "dft", "known_error": "In our tests on 21 metals, its reflectance near 633 nm missed the measured one by 4 percentage points in the median, but by 19 to 28 in copper, TiN and AuAl₂, and in an earlier test by 38 in VN."}, "notes": ["The spectrum is that of independent particles, without local fields or spin–orbit coupling. The free electrons' damping isn't calculated, but taken as 0.1 eV. The transitions between bands are smeared by 0.1 eV, and their lifetimes, which would smooth peaks and dips, are left out.", "A reflectance is a flat surface's at normal incidence, and the colour is that of its mirror reflection in daylight. They and ε are means over polarisations. The film is free-standing and has that mean ε, and the sunlight is AM1.5G. The sphere is far smaller than the wavelength, and a value for a range is a mean over photon energy.", "The lowest plasmon is taken as the first energy at which ε₁ rises through zero with an ε₂ under 2, or under 5 if that zero is sharp. The strongest peak of energy loss can lie far higher. Over 8 eV ε₁ often grazes zero, so the plasmon can be many eV wide, and another zero could have counted. Its energy hasn't been tested against measurement."], "values": {"unscreened_plasma_energy_of_free_electrons_eV": 4.1, "least_unscreened_plasma_energy_over_polarisations_eV": 2.32, "polarisation_of_plasmon_and_onset": "across c", "lowest_plasmon_eV": 17.52, "interband_onset_eV": null, "reflectance_percent": {"450 nm": 53, "550 nm": 53, "633 nm": 51, "650 nm": 49}, "permittivity_at_633_nm": {"ε1": 19, "ε2": 22}, "interband_ε2": {"0.5 eV": 20, "0.75 eV": 16, "1 eV": 16, "1.25 eV": 16, "1.5 eV": 15, "2 eV": 23, "3 eV": 22, "5 eV": 13}, "colour_CIELAB": {"L*": 78, "a*": -1, "b*": 0, "C*": 1}, "sunlight_absorbed_by_an_opaque_piece_percent": 48, "daylight_through_a_10_nm_film_percent": 17, "width_of_hyperbolic_range_eV": 0.0, "absorption_of_a_small_sphere_in_water_um2_per_um3": {"400 to 700 nm": 8.4, "700 to 1350 nm": 4.7}, "mean_interband_ε2_from_800_to_2500_nm": 16}, "structure": {"cell": {"a": 3.762, "c": 8.482}, "sites": [["Zr", "1a", 0, 0, 0], ["Ti", "1b", 0.5, 0.5, 0.496], ["Ge", "2c", 0.5, 0, 0.2573], ["Sb", "1a", 0, 0, 0.625], ["Sb", "1b", 0.5, 0.5, 0.8505]], "relaxed_in": "r²SCAN", "starting_structure": "a calculated one from the Open Quantum Materials Database"}, "ground_state": {"method": "r²SCAN", "program": "dft", "energy_above_hull_meV_per_atom": 16, "magnetic_order": "none"}, "notes_on_the_results": {"notes": ["The free electrons' plasma energy is 4.10 eV (4.7 across c and 2.3 along c). The plasmon is given for light polarised across c, where the crystal conducts best. That polarisation's ε₁ first rises through zero at 1.01 eV, but with an ε₂ of 18 that is too damped to count as a plasmon. The lowest zero that is sharp, or has little loss, is the plasmon at 17.52 eV.", "Up to 8 eV, the mean ε₂ of the transitions between bands has a local peak of 25 at 2.3 eV. For light polarised across c, the ε₂ of the transitions between bands is already over 1 at 0.3 eV, the lowest energy that is looked at, so no onset is given. A clear window, in which it stays under 1 just above the plasmon, is looked for only where the plasmon lies under 5 eV.", "The absorption of a small sphere of it in water has no strong, clear peak between 0.5 and 5 eV, but rises to 38 μm² per μm³ by 5 eV. The sphere's plasmon needs ε₁ near −3.5 and a small ε₂.", "From 0.38 eV to 1.00 eV, ε₁ is negative for one polarisation and positive for another, and that is the widest of several such stretches. But to count as hyperbolic it has to be larger in size than ε₂ in both, and no such range is 0.05 eV wide. Within that stretch it comes nearest at 0.75 eV, where ε is −17 + 20i across c and 17 + 20i along c."]}, "run_times": {"this_property": ["r²SCAN single point with independent-particle optics (6 atoms, 486 k-points, 87 bands, k·p interpolation between the k-points): 57 s on 4 vCPUs (AMD EPYC)."]}}